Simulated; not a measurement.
{"formula": "CuMgF6", "space_group": "R-3", "property": "electronic permittivity and Born charges", "method": {"name": "HSE06 perturbation theory, with the ions held, on the structure from r²SCAN, in its magnetic order and averaged over that order's domains", "program": "dft", "known_error": "In our tests of HSE06 on 15 magnetic insulators, beside four in which it gave no value or didn't finish, the electronic permittivity was typically 6% from the measured one, and no crystal's mean error was much over 10%, except in two compounds of Eu, whose values were 20 and 51% too high."}, "notes": ["The indices and the reflectance, at normal incidence, hold well below the gap and above the vibrations, and the polarisability is by Clausius and Mossotti's relation. A single permittivity is a mean over directions, and the single index and the reflectance follow from the mean electronic permittivity. The principal indices are listed lowest first, and the birefringence is their spread.", "Tensors have x along a and y in the plane of a and b, and a Born tensor is that of the atom at its site's listed position, with a row for each direction of the field.", "The structure's stability wasn't tested in HSE06.", "The remaining notes are on the crystal's structure and ground state.", "r²SCAN can choose the wrong magnetic order, or give one to a crystal that really has none."], "caution": "Some of these results are doubtful; see the notes after them.", "structure": {"cell": {"a": 4.874, "c": 13.169}, "sites": [["Cu", "3a", 0, 0, 0], ["Mg", "3b", 0, 0, 0.5], ["F", "18f", 0.0201, 0.3714, 0.7469]], "relaxed_in": "r²SCAN", "starting_structure": "a calculated one from the Alexandria database"}, "values": {"electronic_permittivity": 3.44, "refractive_index": 1.85, "principal_refractive_indices": [1.829, 1.829, 1.904], "birefringence": 0.074, "reflectance_below_the_gap": 0.09, "electronic_polarisability_Å3_per_formula_unit": 9.66, "electronic_permittivity_tensor": [[3.35, 0, 0], [0, 3.35, 0], [0, 0, 3.62]], "born_charges_e": [{"site": "Cu", "mean": 2.25, "tensor": [[2.26, 0.1, 0], [-0.1, 2.26, 0], [0, 0, 2.24]]}, {"site": "Mg", "mean": 2.8, "tensor": [[2.62, -0.95, 0], [0.95, 2.62, 0], [0, 0, 3.16]]}, {"site": "F", "mean": -0.84, "tensor": [[-0.9, -0.21, 0.48], [-0.49, -0.73, 0.44], [0.56, 0.3, -0.9]]}]}, "ground_state": {"method": "r²SCAN", "program": "dft", "energy_above_hull_meV_per_atom": 86, "magnetic_order": "antiferromagnetic"}, "notes_on_the_results": {"notes": ["Where the gap without exact exchange is narrow or closed, as it is here, HSE06's electronic permittivity can be far off.", "The remaining notes are on the crystal's structure and ground state.", "A distortion to a lower symmetry strains the crystal by up to 3.0% and shifts atoms by up to 0.04 Å, which is averaged out in the structure that is given.", "Without a U, the gap in r²SCAN of a compound with moments on an open d shell can be several times too narrow."]}, "run_times": {"this_property": ["HSE06 single point (16 atoms, 48 k-points, spin-polarised): 36 s on 16 vCPUs (Intel Xeon).", "HSE06 DFPT permittivity and Born charges with their ground state (16 atoms, 48 k-points, further k-points of its own for the field's response, spin-polarised): 9.9 min on 32 vCPUs (Intel Xeon).", "Together these used 5.4 vCPU-hours."]}}